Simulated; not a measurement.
{"formula": "Eu5Pd2", "space_group": "C2/c", "property": "orbital make-up of the electronic states", "method": {"name": "r²SCAN, with Löwdin's projections of the states", "program": "our DFT code", "known_error": "In our tests on 61 crystals, our DFT code and VASP agreed within 0.05 eV on a centre and 1 point on a share nine times in ten, but another choice of orbitals often changes a share by 10 to 60% of itself, and typically moves a centre by 0.1 eV, or by 0.3 for an early metal's d and 0.7 for a metal's p."}, "notes": ["Our DFT code projects the states on free atoms' orbitals, made orthogonal by Löwdin's method, and our own script averages over energy, so counts and shares are approximate.", "A shell's centre is the mean energy of the middle 80% of its filled states, over all its element's atoms, and its marks are the means around their 10% and 90% points. Its count includes its share of the bonds, so a formally empty shell has one too.", "Energies are from the Fermi level, and states are counted down to −12 eV, or −17 for Eu 5d. A shell may have gaps between its marks, so its centre is a mean and needn't be a level. Weight in a distant band can pull a mark far out, and the centre too.", "Densities of states are of both spins, and are converged to about 5%, except beside narrow peaks and in dips. Those at the Fermi level are averaged over about 0.1 eV, so beside a steep edge they take in its tail.", "The rest of the states lies in shells that aren't named, such as most elements' outer s, or in no orbital, as between the atoms. Most metals' empty p shells aren't projected on, so their neighbours' counts and shares take in part of that weight.", "The d shell of Eu is wide enough to take in part of the neighbours' states, so its weight in the filled states and at the Fermi level can be too high.", "These states are calculated without spin–orbit coupling, which would split Eu 4f.", "The remaining notes are on the crystal's structure and ground state.", "r²SCAN puts Eu's filled 4f levels too high, which narrows the gap of a compound of divalent Eu or closes it, and its volume can be 5% too small.", "r²SCAN can choose the wrong magnetic order in a metal."], "values": {"filled_shells": {"Eu 5d": {"electrons_per_atom": 1.4, "centre_eV": -1.56, "lower_mark_eV": -3.3, "upper_mark_eV": -0.2}, "Eu 4f": {"electrons_per_atom": 6.9, "centre_eV": -0.45, "lower_mark_eV": -0.6, "upper_mark_eV": -0.3}, "Pd 4d": {"electrons_per_atom": 9.3, "centre_eV": -3.13, "lower_mark_eV": -3.4, "upper_mark_eV": -2.9}}, "states_at_the_fermi_level_per_eV_per_atom": 0.81, "mean_states_per_eV_per_atom_in_ranges_from_the_fermi_level": {"−1.5 to 0 eV": 3.77, "−0.3 to 0 eV": 1.05, "0 to 0.3 eV": 0.74, "0 to 1.5 eV": 1.06}, "shares_at_the_fermi_level_percent": {"Eu 5d": 55, "Eu 4f": 26, "Pd 4d": 4, "the rest": 15}, "states_at_the_fermi_level_per_eV_per_atom_of_its_element": {"Eu 5d": 0.62, "Eu 4f": 0.3, "Pd 4d": 0.11}}, "structure": {"cell": {"a": 16.923, "b": 6.78, "c": 7.799, "beta": 97.28}, "sites": [["Eu", "4e", 0, 0.0809, 0.25], ["Eu", "8f", 0.0919, 0.3907, 0.9206], ["Eu", "8f", 0.2184, 0.0775, 0.3179], ["Pd", "8f", 0.1086, 0.2021, 0.5793]], "relaxed_in": "r²SCAN", "starting_structure": "a calculated one from the Materials Project"}, "ground_state": {"method": "r²SCAN", "program": "our DFT code", "energy_above_hull_meV_per_atom": 0, "magnetic_order": "ferromagnetic"}, "notes_on_the_results": {"notes": ["Within 1.5 eV of the Fermi level the density of states, per eV and atom and averaged over about 0.1 eV, is highest (16.91) at −0.45 eV. It stays above half of that from −0.58 to −0.33 eV. Within 1.5 eV of the Fermi level it is lowest (0.26) at the lower end of that range."]}, "run_times": {"this_property": ["Our DFT code, r²SCAN single point with density of states (14 atoms, 180 k-points, 1,089-point k-mesh for the density of states, spin-polarised): 6.2 min on 16 vCPUs (AMD EPYC)."]}}